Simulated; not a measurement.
{"formula": "Ba4As2IBr", "space_group": "P2/m", "property": "band gap", "method": {"name": "HSE06, without phonons or spin–orbit coupling, but for the values that name the coupling", "program": "dft", "known_error": "In our tests on 150 semiconductors to which it gave 1 to 4 eV, HSE06 missed the measured gap by 0.3 eV on average, and was up to about 1 eV too narrow in ionic ones."}, "notes": ["The change that spin–orbit coupling makes to the gap is from HSE06 made self-consistent with it.", "Coordinates of k are in the reciprocal axes of the conventional cell."], "values": {"band_gap_eV": 1.73, "gap_type": "direct", "valence_top_at": "Γ", "conduction_bottom_at": "Γ", "least_direct_gap_eV": 1.73, "band_gap_with_spin_orbit_eV": 1.69, "least_direct_gap_with_spin_orbit_eV": 1.69}, "structure": {"cell": {"a": 8.293, "b": 4.787, "c": 8.476, "beta": 109.05}, "sites": [["Ba", "2m", 0.2664, 0, 0.7892], ["Ba", "2n", 0.2413, 0.5, 0.2137], ["As", "1a", 0, 0, 0], ["As", "1e", 0.5, 0.5, 0], ["I", "1f", 0, 0.5, 0.5], ["Br", "1g", 0.5, 0, 0.5]], "relaxed_in": "r²SCAN+rVV10", "starting_structure": "a calculated one from the Alexandria database"}, "ground_state": {"method": "r²SCAN+rVV10", "program": "dft", "energy_above_hull_meV_per_atom": 7, "band_gap_eV": 1.32, "band_gap_with_spin_orbit_eV": 1.29, "magnetic_order": "none"}, "notes_on_the_results": {"notes": ["The conduction bands are as low at the zone-boundary point k = (0.5, 0.5, −0.5), to within 0.01 eV."]}, "run_times": {"this_property": ["HSE06 single point with band energies, 2 runs (8 atoms): 22 s (12 k-points, bands at 1 k-point) and 33 s (54 k-points, bands at 7 k-points) on 16 vCPUs (Intel Xeon).", "HSE06+SOC single point with band energies (8 atoms, 12 k-points, bands at 1 k-point): 62 s on 16 vCPUs (Intel Xeon).", "Together these used 31 vCPU-minutes."]}}